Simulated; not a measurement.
{"formula": "C4H3N5", "space_group": "P2_1/c", "property": "relaxed structure and formation energy", "method": {"name": "r²SCAN+rVV10", "program": "dft", "known_error": "On molecular and organic crystals with hydrogen in our tests, none with a Hubbard U, it put 14 formation energies 0.1 eV per atom below their measured enthalpies, and made volumes 5% too small, on average. Its competing phases and elements may have used any of our builds. Put on one zero, their energies agreed within 0.13 meV per atom in nine of ten, but about one magnetic run in fifty ended in another state."}, "notes": ["The hull is built from a list of measured and predicted phases of these elements, in the same method. Most of those were relaxed by a learned potential and then loosely by DFT, which in a few left the potential's cell as it was.", "The formation energy leaves out zero-point energy, which matters with so much hydrogen.", "The cohesive energy is relative to free atoms, and not to free molecules.", "An organic compound can lie far above the hull and still keep, since its bonds change only over high barriers.", "The groups are judged by their atoms' distances, and leave out bonds to metals.", "A label such as C1 counts that element's sites, in the structure's order.", "The formation energy is relative to graphite, H₂ molecules and N₂ molecules.", "Our list of phases has no other structure of this formula, so none was compared.", "In a crystal of molecules, the gap in r²SCAN+rVV10 was typically 35 to 45% narrower than by G₀W₀ in our tests."], "structure": {"cell": {"a": 6.793, "b": 5.462, "c": 13.068, "beta": 99.42}, "sites": [["C", "4e", 0.149, 0.2293, 0.4019], ["C", "4e", 0.214, 0.1306, 0.2446], ["C", "4e", 0.2329, 0.008, 0.4449], ["C", "4e", 0.3096, 0.6544, 0.8826], ["H", "4e", 0.09, 0.1414, 0.9521], ["H", "4e", 0.2386, 0.5293, 0.0265], ["H", "4e", 0.3798, 0.6726, 0.4064], ["N", "4e", 0.1385, 0.207, 0.8038], ["N", "4e", 0.2277, 0.1418, 0.1442], ["N", "4e", 0.2977, 0.5874, 0.782], ["N", "4e", 0.3184, 0.5653, 0.6234], ["N", "4e", 0.3624, 0.7079, 0.704]], "relaxed_in": "r²SCAN+rVV10", "before_relaxation": {"source": "a measured one from the Crystallography Open Database", "space_group": "P2_1/c", "cell": {"a": 7.07, "b": 5.618, "c": 13.171, "beta": 99.46}, "sites": [["C", "4e", 0.1487, 0.22, 0.394], ["C", "4e", 0.2146, 0.1228, 0.2387], ["C", "4e", 0.234, 0.0077, 0.438], ["C", "4e", 0.3099, 0.647, 0.8779], ["H", "4e", 0.0938, 0.169, 0.9384], ["H", "4e", 0.2359, 0.529, 0.0061], ["H", "4e", 0.3728, 0.697, 0.3948], ["N", "4e", 0.137, 0.2196, 0.7972], ["N", "4e", 0.2263, 0.1334, 0.1393], ["N", "4e", 0.2986, 0.5837, 0.7771], ["N", "4e", 0.3186, 0.5666, 0.6198], ["N", "4e", 0.3642, 0.7012, 0.7004]]}}, "values": {"formation_energy_eV_per_atom": 0.202, "energy_above_hull_meV_per_atom": 354, "cohesive_energy_eV_per_atom": 4.95, "band_gap_eV": 3.64, "gap_is_direct": true, "least_direct_gap_eV": 3.64, "density_g_per_cm3": 1.68, "volume_Å3_per_atom": 9.96, "magnetic_order": "none", "covalent_groups_of_non_metals_per_formula_unit": {"C4H3N5": 1}, "dimensions_of_bonding": 0, "is_polar": false, "nearest_neighbours_Å": {"C–H": 1.08, "N–N": 1.3, "C–N": 1.32}, "neighbours": {"C1 and C4": "1 H at 1.08 Å, 1 N at 1.32 to 1.35 Å and 1 C at 1.36 to 1.41 Å (N–C–C 116 to 124°)", "C2": "3 N (2 at 1.33 and 1 at 1.37 Å)", "C3": "1 H at 1.08 Å and 2 C at 1.36 and 1.41 Å (C–C–C 119°)", "H1, H2 and H3": "1 C at 1.08 Å", "N1": "2 C at 1.32 and 1.33 Å (115° apart)", "N2": "1 C at 1.33 Å and 1 N at 1.34 Å (C–N–N 106°)", "N3": "1 N at 1.35 Å and 2 C at 1.35 and 1.37 Å", "N4 and N5": "2 N at 1.30 to 1.35 Å (105 to 113° apart)"}, "lowest_mixture_of_other_formulas": [{"formula": "C3H6N6", "space_group": "P2_1/c", "share_of_atoms": 0.625, "formation_energy_eV_per_atom": -0.23}, {"formula": "C", "share_of_atoms": 0.208}, {"formula": "N2", "space_group": "P4_2/mnm", "share_of_atoms": 0.167, "formation_energy_eV_per_atom": -0.047, "structure_is_from": "the Materials Project"}], "energy_above_that_mixture_meV_per_atom": 354}, "measured": ["The calculation began from the structure of COD 4025878 (doi:10.1021/jo1017876).", "Measured: volume 10.75 Å³/atom (295 K, diffraction)."], "notes_on_the_results": {"notes": ["DFT reaches this structure both by itself and after a learned potential has taken the relaxation's first steps. No distortion of lower symmetry was looked for, except any that an order of spins or orbitals brings, so the crystal may be unstable against one.", "Its volume ends 7% smaller than in the measured structure from which it began. The calculation leaves out thermal and zero-point expansion.", "The strongest bonds, judged by their lengths, form separate C₄H₃N₅ groups, and the shortest contact between those is H–H at 2.44 Å. Between atoms other than H it is C–N at 2.98 Å.", "The relaxed crystal is itself among the listed phases, and the Materials Project or the COD lists a sample in its space group.", "No moments survive from a start with parallel spins.", "The band gap is direct, at a point near k = (0.48, 0.34, 0.09). The valence bands are as high at a point near k = (0.37, 0.43, 0.29), to within 0.01 eV. The conduction bands are as low at a point near k = (0.5, 0.24, 0), to within 0.01 eV. Here k is in the reciprocal axes of the conventional cell."]}, "run_times": {"relaxation_and_ground_state": ["The learned potential PET-MAD, first guess at the structure, which DFT may not use (48 atoms): 28 s on 4 vCPUs (AMD EPYC).", "r²SCAN+rVV10 single point, 2 runs (48 atoms, 24 k-points, spin-polarised): 11 to 13 s each on 16 vCPUs (AMD EPYC).", "r²SCAN+rVV10 relaxation, 4 runs (48 atoms): from 11 s (105 k-points, 2 steps) to 28 s (24 k-points, 16 steps) on 16 vCPUs (AMD EPYC), summing to 85 s.", "r²SCAN+rVV10 single point with band energies, 3 runs (48 atoms, 24 k-points): from 8 s (bands at 15 k-points) to 16 s (bands at 76 k-points) on 16 vCPUs (AMD EPYC), summing to 36 s.", "Together these used 41 vCPU-minutes."]}}